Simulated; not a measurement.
{"formula": "MgZrCu", "space_group": "P-62m", "property": "a calculation that gave no result", "of": {"calculation": "magnetocrystalline anisotropy", "settings": {"functional": "r2SCAN", "self-consistent": false}}, "method": {"name": "magnetocrystalline anisotropy, for the crystal as relaxed in r²SCAN", "program": "dft"}, "notes": ["The remaining notes are on the crystal's structure and ground state.", "r²SCAN can give a metal moments that are too large, or that the real one lacks, and can choose the wrong order."], "structure": {"cell": {"a": 7.342, "c": 3.497}, "sites": [["Mg", "3f", 0.2547, 0, 0], ["Zr", "3g", 0.5927, 0, 0.5], ["Cu", "1b", 0, 0, 0.5], ["Cu", "2c", "1/3", "2/3", 0]], "relaxed_in": "r²SCAN", "starting_structure": "a calculated one from the Alexandria database"}, "ground_state": {"method": "r²SCAN", "program": "dft", "energy_above_hull_meV_per_atom": 78, "magnetic_order": "ferromagnetic"}, "notes_on_the_results": {"notes": ["The anisotropy is not settled, since the spins' response to spin–orbit coupling could not be solved."]}, "run_times": {"this_calculation": ["r²SCAN single point with force-theorem magnetic anisotropy, stopped by an error (9 atoms, 275 k-points, spin-polarised): 68 s on 16 vCPUs (Intel Xeon)."]}}